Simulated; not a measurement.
{"title": "Diffusion of H through Ni₃Al, as an interstitial", "series": ["H in intermetallic compounds, between the sites", "Light impurities in Ni₃Al, between the sites"], "method": "Plane-wave PAW DFT in VASP 6.6.1, in a neutral periodic cell of the ideal crystal, of fixed size, with no spin–orbit coupling. The supercells have no spin, though PBEsol tested the guest's main structures for a moment. The learned potentials PET-MAD-S 1.6 and PET-OMat-S 1.0 proposed structures and shaped the optimiser's steps, and give none of the values. r²SCAN relaxed them with quicker settings: a coarse 2×2×2 k-mesh, a smearing of 0.2 eV, a cutoff of 400 eV, and softer PAW datasets, some with fewer semicore shells. Those also gave the guest's force constants, by central differences with the host held still. Its final energies are single points at 500 eV, with the recommended or harder datasets, on a 6×6×6 mesh in the coarse mesh's density (Harris's energy), extrapolated from a smearing of 0.1 eV to none. For those each structure was given any symmetry that it had within 0.1 Å, and stretched to those datasets' lattice, which was relaxed at 800 eV. r²SCAN+rVV10, PBEsol and RPBE gave single points at those structures on the coarse mesh, stretched to each one's own lattice (for r²SCAN+rVV10 only to first order, by the pressure), and take r²SCAN's correction for the mesh and its force constants. Each relaxed its own gases and elements.", "search": "Between them the potentials found 19 forms and tried 45 paths. r²SCAN's runs on those that could matter numbered 4 for single points, 1 for relaxations and 2 for searches for saddles. Each new saddle that converged was followed down to its ends. Twenty random cases were searched again, harder and from another seed but with the same potentials. They gave no path that was over 0.02 eV (1%) lower. The guest may push out a host atom that stays near, but the crystal has no other defect. In a real film, grain boundaries are often much faster than the lattice.", "definitions": "A migration barrier is the highest saddle of the lowest path found on which the guest can travel without end in those directions, over its lowest form. Directions are on the conventional cell's three axes. The diffusivity is a lone interstitial's, from harmonic transition-state theory for each hop found, summed over the crystal's network of them. It counts only the guest's own vibrations, and leaves out the host's, tunnelling, recrossing, expansion, melting and changes of phase. The theory fails where a barrier is under a few kT, and an error of 0.1 eV is 0.75 decades at 400 °C. The activation energy and D₀ are those of the tangent to ln D against 1/kT. The permeability is the interstitials' steady flux times a film's thickness, with 1 bar of each named gas on one side and no guest on the other. It assumes a dilute solution, surfaces in equilibrium with the gases, and that no compound of the guest forms, so under a reactive gas it's only a coefficient, to be scaled down to the guest's real activity. A relaxation volume is the defect's swelling of the crystal at a fixed shape: the rise in the cell's pressure times its volume, over the bulk modulus for an even scaling of the perfect crystal. A free crystal's can differ much where the crystal is anisotropic or its atoms shift under pressure, and a small one even in sign. The strain energy is roughly what the even swelling would release, and hasn't been taken off.", "known_errors": "The main method was set against measurements of hydrogen in compounds: 1 of its activation energies was off by 22% (0.10 eV too high). That had too few cases for a verdict. Any other quantity here is unchecked. In tests, a still finer mesh moved barriers by up to 0.04 eV (3%) in eight cases, harder datasets at 600 eV by up to 0.01 eV (1%) in six, and a self-consistent density by as much in five. The fine mesh's own correction can be 0.2 eV (about 10%), so the path that the coarse one chose may not be quite the lowest. The cell's size wasn't tested. Relaxation volumes come from the coarse mesh, and were up to 12% off for five interstitials, and probably about 20% for copper's vacancy, though one doubtful test gave 50%. A hop that seemed to lie well under the highest had only one single point, which can miss its top.", "doubts": ["With spin, r²SCAN makes this crystal ferromagnetic. These runs leave that out."], "host": {"name": "Ni₃Al", "structure": "Cu₃Au type", "space_group": "Pm-3m (221)", "r²SCAN lattice constants, Å": [3.523, 3.523, 3.523], "r²SCAN bulk modulus, under a uniform stretch with no relaxation, GPa": 203, "supercell": "108 sites, about 11 Å or more from their images", "formation energy, eV per atom": {"r²SCAN": -0.42, "r²SCAN+rVV10": -0.41, "PBEsol": -0.45, "RPBE": -0.42}, "r²SCAN mean Bader charges, e": {"Ni": -0.68, "Al": 2.03}}, "traps": "In r²SCAN, the Al vacancy binds this guest by 0.16 eV. That vacancy isn't a plain one: with the guest a host atom takes another element's site. In r²SCAN, the Ni vacancy binds this guest by 0.28 eV. Such traps lower the effective diffusivity, but not the steady permeation by interstitials.", "values": {"migration barrier in all three dimensions, eV": {"static": {"r²SCAN": 1.15, "r²SCAN+rVV10": 1.17, "PBEsol": 1.19, "RPBE": 1.05}, "with zero-point energies": {"r²SCAN": 1.19, "r²SCAN+rVV10": 1.21, "PBEsol": 1.24, "RPBE": 1.09}}, "agreement": "r²SCAN, r²SCAN+rVV10, PBEsol and RPBE put the lowest static barrier from 1.05 to 1.19 eV, a spread of 12% of r²SCAN's value.", "diffusivity": {"log₁₀ D, with D in m²/s": {"100 °C": {"r²SCAN": -21.6, "r²SCAN+rVV10": -21.8, "PBEsol": -22.2, "RPBE": -20.2}, "400 °C": {"r²SCAN": -14.3, "r²SCAN+rVV10": -14.4, "PBEsol": -14.6, "RPBE": -13.5}, "800 °C": {"r²SCAN": -10.9, "r²SCAN+rVV10": -11.0, "PBEsol": -11.1, "RPBE": -10.5}}, "activation energy at 400 °C, eV": {"r²SCAN": 1.21, "r²SCAN+rVV10": 1.22, "PBEsol": 1.25, "RPBE": 1.11}, "log₁₀ D₀ at 400 °C, with D₀ in m²/s": {"r²SCAN": -5.2, "r²SCAN+rVV10": -5.2, "PBEsol": -5.2, "RPBE": -5.2}}, "r²SCAN's diffusivity of deuterium over that of H": {"100 °C": 1.29, "400 °C": 0.93, "800 °C": 0.8}, "log₁₀ of the permeability, in atoms m⁻¹ s⁻¹": {"under H₂": {"100 °C": {"r²SCAN": 10.0, "r²SCAN+rVV10": 10.3, "PBEsol": 12.3, "RPBE": 8.8}, "400 °C": {"r²SCAN": 14.4, "r²SCAN+rVV10": 14.5, "PBEsol": 15.6, "RPBE": 13.7}, "800 °C": {"r²SCAN": 16.4, "r²SCAN+rVV10": 16.5, "PBEsol": 17.2, "RPBE": 16.0}}}}, "the lowest form, in r²SCAN": {"form": "The guest lies 1.76 Å from the nearest site, which is one of Ni.", "guest's nearest atoms' distances, Å": {"Ni": [1.79, 1.79, 1.79, 1.79, 1.79, 1.79]}, "guest's Bader charge, e": -0.21, "guest's Bader volume, Å³": 2.6, "quanta of the guest's vibrations, meV": [108, 108, 108], "relaxation volume, Å³": 2.0, "strain energy of the fixed cell, eV": 0.0, "atoms around the guest (x y z from it, Å)": "Ni 0.00 0.00 -1.79; Ni 0.00 -1.79 0.00; Ni -1.79 0.00 0.00; Ni 1.79 0.00 0.00; Ni 0.00 1.79 0.00; Ni 0.00 0.00 1.79; Al -1.77 -1.77 -1.77; Al 1.77 -1.77 -1.77; Al -1.77 1.77 -1.77; Al 1.77 1.77 -1.77; Al -1.77 -1.77 1.77; Al 1.77 -1.77 1.77; Al -1.77 1.77 1.77; Al 1.77 1.77 1.77"}, "the highest saddle for travel in all three dimensions, in r²SCAN": {"on a hop in which": "the guest moves 2.48 Å", "form": "The guest lies 1.34 Å from the nearest site, which is one of Ni.", "guest's nearest atoms' distances, Å": {"Ni": [1.49, 1.49], "Al": [1.81]}, "guest's Bader charge, e": -0.43, "guest's Bader volume, Å³": 3.5, "quanta of the guest's vibrations across the path, meV": [150, 263], "relaxation volume, Å³": 3.6, "strain energy of the fixed cell, eV": 0.01, "atoms around the guest (x y z from it, Å)": "Ni 1.30 0.66 -0.31; Ni -0.66 -1.30 -0.31; Al -0.62 0.62 1.58; Ni 1.17 -1.17 1.46; Al -0.59 0.59 -2.06; Ni -2.35 0.58 -0.28; Ni -0.58 2.35 -0.28; Ni 1.18 -1.18 -2.04; Ni 1.19 2.35 1.49; Ni -2.35 -1.19 1.49; Ni 1.19 -2.95 -0.28; Ni 2.95 -1.19 -0.28; Ni 1.19 2.36 -2.06; Ni -2.36 -1.19 -2.06; Al 2.96 0.59 1.50; Al -0.59 -2.96 1.50"}, "path": {"about": "These hops can be repeated without end, with any steps between forms that differ by under 0.35 Å, which are taken to have no barrier and aren't listed. Energies here are r²SCAN's with the quicker settings, which can be 0.1 eV or more off, over form A, which is the lowest. A form with no energy wasn't fully relaxed in DFT, and its shape may be a learned potential's.", "forms": {"A": {"energy, eV": 0.0, "form": "The guest lies 1.76 Å from the nearest site, which is one of Ni.", "guest's nearest atoms' distances, Å": {"Ni": [1.79, 1.79, 1.79, 1.79, 1.79, 1.79]}}, "B": {"energy, eV": null, "form": "The guest lies 1.75 Å from the nearest site, which is one of Ni.", "guest's nearest atoms' distances, Å": {"Ni": [1.74, 1.75, 1.76, 1.77], "Al": [1.88, 1.89]}}}, "hops": [{"from": "A", "to": "B", "in which": "the guest moves 2.48 Å", "top, eV": 1.17}, {"from": "B", "to": "A", "in which": "the guest moves 2.48 Å", "top, eV": 1.17}]}, "run_times": ["a perfect crystal, relaxed in r²SCAN in VASP, 4 runs (1 to 4 atoms): 50 to 210 s each on 32 vCPUs (AMD EPYC, Intel Xeon).", "a perfect crystal, relaxed in PBEsol in VASP, 3 runs (1 to 4 atoms): 27 to 46 s each on 32 vCPUs (AMD EPYC, Intel Xeon).", "a perfect crystal, relaxed in RPBE in VASP, 3 runs (1 to 4 atoms): 27 to 111 s each on 32 vCPUs (AMD EPYC, Intel Xeon).", "a perfect crystal, relaxed in r²SCAN+rVV10 in VASP, 3 runs (1 to 4 atoms): 52 to 128 s each on 32 vCPUs (AMD EPYC, Intel Xeon).", "a reference gas, relaxed in r²SCAN in VASP, with its vibrations (2 atoms): 197 s on 16 vCPUs (AMD EPYC).", "a reference gas, relaxed in PBEsol in VASP, with its vibrations (2 atoms): 195 s on 16 vCPUs (AMD EPYC).", "a reference gas, relaxed in RPBE in VASP, with its vibrations (2 atoms): 90 s on 16 vCPUs (AMD EPYC).", "a reference gas, relaxed in r²SCAN+rVV10 in VASP, with its vibrations (2 atoms): 550 s on 16 vCPUs (AMD EPYC).", "single points in r²SCAN and r²SCAN+rVV10 in VASP, with Bader charges by critic2, and r²SCAN's levels on the fine mesh, 3 runs (108 to 109 atoms): 1,614 to 5,574 s each on 32 vCPUs (AMD EPYC, Intel Xeon).", "a PBEsol single point in VASP, on the coarse mesh, 3 runs (108 to 109 atoms): 553 to 720 s each on 16 vCPUs (AMD EPYC, Intel Xeon).", "a RPBE single point in VASP, on the coarse mesh, 3 runs (108 to 109 atoms): 715 to 997 s each on 16 vCPUs (AMD EPYC, Intel Xeon).", "a search for forms and paths with the learned potential PET-MAD-S 1.6, which only proposes structures (109 atoms): 926 s on 8 vCPUs (Intel Xeon).", "a search for forms and paths with the learned potential PET-OMat-S 1.0, which only proposes structures (109 atoms): 551 s on 8 vCPUs (AMD EPYC).", "the choice of the next runs, with any further paths from the learned potential PET-MAD-S 1.6, 4 runs: 2 to 4 s each on 4 vCPUs (AMD EPYC, Intel Xeon).", "a r²SCAN single point in VASP, to screen a proposed structure, 4 runs (109 atoms): 678 to 1,086 s each on 16 vCPUs (AMD EPYC, Intel Xeon).", "a r²SCAN relaxation in VASP, with the guest's force constants (109 atoms): 1,268 s on 32 vCPUs (AMD EPYC).", "a r²SCAN search for a saddle in VASP, with the guest's force constants and a descent to its ends, 2 runs (109 atoms): 4,130 to 5,296 s each on 32 vCPUs (AMD EPYC).", "PBEsol single points in VASP, with and without spin, 2 runs (109 atoms): 1,592 to 2,100 s each on 16 vCPUs (AMD EPYC)."]}